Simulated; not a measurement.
{"formula": "WMoTeSe3", "space_group": "P3m1", "property": "orbital make-up of the electronic states", "method": {"name": "r²SCAN+rVV10, with Löwdin's projections of the states", "program": "our DFT code", "known_error": "In our tests on 61 crystals, our DFT code and VASP agreed within 0.05 eV on a centre and 1 point on a share nine times in ten, but another choice of orbitals often changes a share by 10 to 60% of itself, and typically moves a centre by 0.1 eV, or by 0.3 for an early metal's d and 0.7 for a metal's p."}, "notes": ["Our DFT code projects the states on free atoms' orbitals, made orthogonal by Löwdin's method, and our own script averages over energy, so counts and shares are approximate.", "A shell's centre is the mean energy of the middle 80% of its filled states, over all its element's atoms, and its marks are the means around their 10% and 90% points. Its count includes its share of the bonds, so a formally empty shell has one too.", "Energies are from the valence-band top, and states are counted down to −17 eV. A shell may have gaps between its marks, so its centre is a mean and needn't be a level. Weight in a distant band can pull a mark far out, and the centre too.", "The shares of the highest filled and the lowest empty state are means over any states that are degenerate with them. Those within 0.3 eV can differ, since a flatter band nearby can outweigh that state.", "The rest of the states lies in shells that aren't named, such as most elements' outer s, or in no orbital, as between the atoms. Most metals' empty p shells aren't projected on, so their neighbours' counts and shares take in part of that weight.", "These states are calculated without spin–orbit coupling, which would split Se 4p, Te 5p and W 5d.", "The remaining notes are on the crystal's structure and ground state.", "Without spin–orbit coupling, a narrow gap in r²SCAN+rVV10 of a compound of Sb, Te, Hg or Tl can be too wide as well as too narrow."], "structure": {"cell": {"a": 3.356, "c": 26.832}, "sites": [["W", "1a", 0, 0, 0], ["W", "1b", "1/3", "2/3", 0.2432], ["Mo", "1a", 0, 0, 0.4859], ["Mo", "1b", "1/3", "2/3", 0.7425], ["Te", "1a", 0, 0, 0.6729], ["Te", "1a", 0, 0, 0.8121], ["Se", "1a", 0, 0, 0.1819], ["Se", "1a", 0, 0, 0.3045], ["Se", "1b", "1/3", "2/3", 0.0613], ["Se", "1b", "1/3", "2/3", 0.4248], ["Se", "1b", "1/3", "2/3", 0.5471], ["Se", "1b", "1/3", "2/3", 0.9386]], "relaxed_in": "r²SCAN+rVV10", "starting_structure": "a calculated one from the Alexandria database"}, "values": {"filled_shells": {"W 5d": {"electrons_per_atom": 5.0, "centre_eV": -3.4, "lower_mark_eV": null, "upper_mark_eV": -1.1}, "Mo 4d": {"electrons_per_atom": 5.4, "centre_eV": -2.82, "lower_mark_eV": -7.0, "upper_mark_eV": -0.8}, "Te 5s": {"electrons_per_atom": 1.8, "centre_eV": -11.38, "lower_mark_eV": -12.9, "upper_mark_eV": -6.2}, "Te 5p": {"electrons_per_atom": 4.0, "centre_eV": -3.27, "lower_mark_eV": -5.9, "upper_mark_eV": -0.8}, "Se 4p": {"electrons_per_atom": 4.2, "centre_eV": -3.93, "lower_mark_eV": -6.2, "upper_mark_eV": -1.9}}, "shares_within_0.3_eV_of_the_valence_band_top_percent": {"Te 5p": 49, "Mo 4d": 42, "W 5d": 3, "Se 4p": 1, "the rest": 4}, "shares_within_0.3_eV_of_the_conduction_band_bottom_percent": {"Mo 4d": 63, "Se 4p": 16, "W 5d": 7, "Te 5p": 7, "Te 5s": 1, "the rest": 6}, "shares_of_the_highest_filled_state_percent": {"Te 5p": 90, "Mo 4d": 7, "the rest": 3}, "shares_of_the_lowest_empty_state_percent": {"Mo 4d": 82, "Se 4p": 11, "the rest": 7}}, "ground_state": {"method": "r²SCAN+rVV10", "program": "our DFT code", "energy_above_hull_meV_per_atom": 26, "magnetic_order": "none"}, "notes_on_the_results": {"notes": ["Part of W 5d lies far down, among the s bands, which pull its lower mark down to −8.3 eV, so that isn't given as a value."]}, "run_times": {"this_property": ["Our DFT code, r²SCAN+rVV10 single point with density of states (12 atoms, 300 k-points, 1,083-point k-mesh for the density of states): 48 s on 16 vCPUs (AMD EPYC)."]}}